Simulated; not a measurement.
{"formula": "Cr2VTe4", "space_group": "C2/m", "property": "surface energy and work function", "of": {"face": "(1 0 0)", "terminations": ["Te, with Cr at 1.45 Å beneath it as cut", "Te, with V at 1.66 Å beneath it as cut"]}, "method": {"name": "r²SCAN on a slab", "program": "dft", "known_error": "In our r²SCAN tests on four faces of Fe and Ni, work functions were 0.25 to 1.0 eV too low, and Fe's mean surface energy matched measurement; other magnets' are untested."}, "notes": ["The slab was started in the crystal's magnetic order, and no other was tried at the face.", "The surface stress is rough: in our test on one face of a metal, it went from 0.8 to 1.9 N/m with the mesh and the thickness.", "The moments are sizes, for each element's outermost atoms, however deep those lie. Each is within a sphere whose radius is about 0.4 of its atom's shortest bond, so a change in that bond at the face changes the value by that alone.", "The cut isn't flat, but goes round some atoms.", "The cut breaks 10.7 Cr–Te (2.80 to 2.86 Å) and 3.6 V–Te (2.79 Å) bonds per nm², for the two new faces together.", "The slab's two sides differ, so its energy and stress are their means, and any pair of numbers is in the order of the terminations.", "The slab is bare and stoichiometric. A learned potential (PET-OMat) chose its cut and starting positions, from which r²SCAN relaxed it, with its middle held. A reconstruction may have been missed, and no other thickness was tried.", "The values leave out spin–orbit coupling.", "The remaining notes are on the crystal's structure and ground state.", "r²SCAN can give a metal moments that are too large, or that the real one lacks, and can choose the wrong order."], "values": {"mean_surface_energy_J_per_m2": 0.68, "work_function_eV": [5.04, 5.38], "mean_tensile_surface_stress_averaged_over_directions_N_per_m": 0.2, "outer_atoms_move_out_from_slab_middle_A": [{"Te": -0.03}, {"Te": -0.05}], "moment_within_spheres_of_topmost_atoms_μB": [{"Cr": 3.51, "V": 2.47}, {"Cr": 3.34, "V": 2.07}], "their_moment_within_spheres_in_the_crystal_μB": [{"Cr": 3.32, "V": 2.45}, {"Cr": 3.32, "V": 2.45}]}, "structure": {"cell": {"a": 14.278, "b": 4.004, "c": 6.978, "beta": 118.43}, "sites": [["Cr", "4i", 0.2601, 0, 0.2751], ["V", "2a", 0, 0, 0], ["Te", "4i", 0.1244, 0, 0.4524], ["Te", "4i", 0.368, 0, 0.0286]], "relaxed_in": "r²SCAN", "starting_structure": "a calculated one from the Materials Project", "slab": {"atoms": 14, "thickness_A": 12.6, "surface_cell": {"a": 4.0, "b": 6.98, "gamma": 90.0}}}, "ground_state": {"method": "r²SCAN", "program": "dft", "energy_above_hull_meV_per_atom": 2, "magnetic_order": "ferromagnetic"}, "notes_on_the_results": {"notes": ["Another cut of this face gives 0.6 J/m².", "The remaining notes are on the crystal's structure and ground state.", "An estimate puts this formula's other structure higher. It rests on a stored DFT result in the DFT code's r²SCAN+rVV10, shifted by a fit to the scale of the DFT code's r²SCAN. Only the shift depends on a structure that a learned potential relaxed."]}, "run_times": {"this_property": ["The learned potential PET-OMat, first guess at the structure, which DFT may not use (7 atoms): 8 s on 4 vCPUs (AMD EPYC).", "The learned potential PET-OMat, screening and relaxations of candidate slabs, 3 runs (at most 96 atoms): from 35 s (1 face) to 2.8 min (16 faces) on 16 vCPUs, summing to 4.1 min.", "r²SCAN relaxation in a fixed cell, 5 runs (spin-polarised, cell with vacuum): from 33 s (14 atoms, 45 k-points, 5 steps) to 3.4 min (28 atoms, 25 k-points, 5 steps) on 16 vCPUs (AMD EPYC), summing to 8.5 min.", "r²SCAN single point, 10 runs (spin-polarised): from 57 s (7 atoms, 1,232 k-points) to 3.6 min (28 atoms, 56 k-points, cell with vacuum) on 16 vCPUs (AMD EPYC), summing to 17 min.", "Together these used 7.8 vCPU-hours.", "These runs were for 5 cuts of its faces together."]}}